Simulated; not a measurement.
{"material": "Ti₂N on SiGe(001)", "family": "metallic compounds on silicon and germanium", "design": {"semiconductor": "SiGe", "face": "(001)", "contact": "Ti2N"}, "name": "Ti₂N on SiGe(001)", "semiconductor": "SiGe", "semiconductor_face": "(001)", "contact": "Ti2N", "contact_structure": "relaxed from COD 1100031", "contact_space_group": "P4_2/mnm", "spin": "none, so any magnetic order is left out", "terminating_element": null, "segregated_element": null, "method": "Periodic cells of alternating semiconductor and contact, each with two interfaces and its own orientation of the contact, which takes the strain. The learned potential PET-MAD chose each cell's endings and arrangement. Our DFT code then relaxed all but the semiconductor's middle in r²SCAN (PAW, 480 eV). A barrier joins r²SCAN's Fermi level to the bulk's HSE06 band edges through the electrostatic potential in that middle, with spin–orbit coupling in the valence edge. It and the interface energy are means of the cell's two interfaces. The interface energy is against the bulk semiconductor and the strained contact, whose strain energy is the learned potential's, at the chemical potentials given, which are in the middle of any range that is left free, and against the pure element for any added atoms. That with no reservoir has each cell at the potentials that favour it least, of those that the two crystals allow. A relaxation has settled once its forces are under 0.12 eV/Å and the next step promises under 0.03 eV, or once they are under 0.35 eV/Å and two steps have gained under 0.03 eV.", "check_against_measurements": {"summary": "This method failed its comparison with measurements on such contacts. Against published barriers of 12 compound contacts on Si and Ge, half of them sputtered nitrides and most with one reading, it was 0.30 eV off (root mean square). The difference between two contacts was 0.36 eV off, which is worse than the 0.26 eV of predicting none, and had the right sign in only 7 of 18 pairs that differ by 0.2 eV or more. Three of the nitrides, including the worst miss, had an amorphous layer at the interface, which the calculation lacks, but it fails without them too. SiGe and interface energies are unchecked. So these values are this method's, and aren't known to be a real contact's.", "properties": {}}, "notes": ["every interface is clean and at 0 K; the search lets the outer 3 to 4 Å of each crystal mix, which for a reactive metal can take up most or all of the contact, as that may be only 11 Å thick", "the search is short and can miss the lowest arrangement, and the barriers have no image lowering or band bending", "the k-mesh is shifted to leave out the zone's centre, so states at a band's very edge aren't sampled; a negative barrier means that the Fermi level lies in the band, and its size is rough", "VASP supplied the band edges' small steps from the k-mesh to the true extrema, and the spin–orbit shift", "SiGe is an ordered crystal, which stands for the alloy with equal parts"], "caution": "Some of these results are doubtful; see the notes after them.", "electron_barrier_eV": 0.65, "hole_barrier_eV": 0.38, "hse06_band_gap_eV": 1.03, "interface_energy_J_per_m2": 1.15, "interface_energy_with_no_reservoir_J_per_m2": 1.8, "values_are": "means over the cells", "cells_without_a_result": 0, "barrier_standard_error_eV": 0.11, "barrier_standard_error_is": "from the difference between a cell's two interfaces", "chemical_potentials_against_the_elements_eV": {"Si": 0.01, "Ge": 0.01, "Ti": -1.1, "N": -2.21}, "cells": [{"contact_face": "(110)", "contact_strains_percent": [3.3, -5.9], "area_angstrom2": 61.5, "formula": "Ge34N18Si33Ti43", "electron_barrier_eV": 0.57, "hole_barrier_eV": 0.46, "interface_energy_J_per_m2": 0.96, "rough_electron_barriers_at_the_semiconductors_upper_and_lower_faces_from_the_field_in_its_middle_eV": [0.79, 0.36], "depth_of_the_deepest_atom_whose_bonding_differs_from_the_bulks_angstrom": 4.2, "k_mesh": [4, 4, 1], "largest_force_eV_per_angstrom": 0.058, "relaxation_settled": true, "thickest_mixed_layer_angstrom": 1.7, "contact_atoms": 61, "contact_atoms_over_3.6_angstrom_from_the_semiconductors": 28, "structure_from_the_learned_potential": {"lattice_angstrom": [[-7.841, 0.0, 0.0], [-3.921, -7.841, 0.0], [-4.025, -3.01, 34.66]], "species": ["Ti", "Ti", "N", "N", "N", "N", "N", "Ti", "Ti", "N", "Ti", "Ti", "Ti", "Ti", "Ti", "Ti", "Ti", "Ti", "Ge", "Si", "Ge", "Si", "Ge", "Ge", "Ti", "Si", "Si", "Si", "Ge", "Ge", "Ge", "Ge", "Si", "Si", "Si", "Si", "Ge", "Ge", "Ge", "Ge", "Si", "Si", "Si", "Si", "Ge", "Ge", "Ge", "Ge", "Si", "Si", "Si", "Si", "Ge", "Ge", "Ge", "Ge", "Si", "Si", "Si", "Si", "Ge", "Ge", "Ge", "Ge", "Si", "Si", "Si", "Si", "Ge", "Ge", "Ge", "Ge", "Si", "Si", "Si", "Si", "Ge", "Ge", "Ge", "Ge", "Si", "Ge", "Ge", "Si", "Si", "Si", "Ti", "Ti", "Ti", "Ti", "Ti", "Ti", "N", "Ti", "Ti", "Ti", "Ti", "N", "N", "Ti", "Ti", "N", "N", "N", "Ti", "Ti", "Ti", "Ti", "Ti", "Ti", "Ti", "Ti", "Ti", "Ti", "Ti", "Ti", "N", "N", "N", "N", "N", "N", "Ti", "Ti", "Ti", "Ti", "Ti", "Ti"], "cartesian_positions_angstrom": [[-8.108, -1.017, -13.765], [-6.796, -3.656, -13.654], [-4.854, -2.893, -13.634], [-6.177, -0.279, -13.603], [-3.542, -5.523, -13.572], [-8.756, -2.884, -13.577], [-2.235, -0.275, -13.577], [-8.138, -7.375, -13.54], [-5.492, -6.237, -13.549], [-7.473, -5.509, -13.481], [-9.445, -4.745, -13.493], [-2.897, -2.151, -13.502], [-5.602, -1.634, -12.238], [-4.228, -4.18, -12.161], [-10.782, -6.89, -12.093], [-8.453, -2.646, -11.515], [-2.004, -0.268, -11.527], [-7.509, -5.536, -11.349], [-9.87, -4.702, -10.846], [-3.306, -2.277, -10.778], [-8.415, -7.802, -10.792], [-4.997, -6.028, -10.678], [-6.265, -3.447, -10.541], [-7.18, -0.784, -10.039], [-4.062, -4.18, -9.176], [-1.665, -1.89, -9.113], [-8.907, -5.853, -8.922], [-6.351, -5.828, -8.783], [-9.873, -7.849, -7.833], [-9.666, -3.85, -7.645], [-2.014, -0.03, -7.596], [-5.919, -3.634, -7.582], [-3.913, -7.805, -6.284], [-7.938, -7.904, -6.29], [-7.806, -3.887, -6.18], [-3.869, -3.933, -6.257], [-3.921, -5.881, -4.852], [-7.841, -5.881, -4.852], [-7.841, -1.96, -4.852], [-3.921, -1.96, -4.852], [-5.881, -1.96, -3.465], [-1.96, -1.96, -3.465], [-5.881, -5.881, -3.465], [-9.802, -5.881, -3.465], [-9.802, -7.841, -2.079], [-5.881, -7.841, -2.079], [-5.881, -3.921, -2.079], [-1.96, -3.921, -2.079], [-3.921, -3.921, -0.693], [-7.841, -3.921, -0.693], [0.0, 0.0, -0.693], [-3.921, 0.0, -0.693], [-3.921, -1.96, 0.693], [-7.841, -1.96, 0.693], [-3.921, -5.881, 0.693], [-7.841, -5.881, 0.693], [-9.802, -5.881, 2.079], [-5.881, -5.881, 2.079], [-5.881, -1.96, 2.079], [-1.96, -1.96, 2.079], [-1.96, -3.921, 3.465], [-5.881, -3.921, 3.465], [-9.802, -7.841, 3.465], [-5.881, -7.841, 3.465], [-7.841, -7.841, 4.852], [-3.921, -7.841, 4.852], [-3.921, -3.921, 4.852], [-7.841, -3.921, 4.852], [-7.832, -5.836, 6.256], [-3.896, -5.893, 6.327], [-3.948, -1.996, 6.166], [-7.832, -1.957, 6.254], [-2.017, -1.954, 7.556], [-5.846, -2.08, 7.612], [-5.902, -5.835, 7.711], [-9.739, -5.896, 7.756], [-6.527, -7.862, 8.797], [-5.132, -0.153, 8.83], [-2.118, -3.822, 9.045], [-5.963, -3.947, 9.246], [-3.88, -3.729, 10.73], [-8.691, -2.822, 10.959], [-10.408, -6.607, 11.155], [-5.258, -1.138, 11.092], [-6.165, -7.838, 11.15], [-7.29, -5.446, 11.336], [-6.25, -3.295, 11.867], [-4.848, -5.843, 11.987], [-7.728, -0.748, 11.982], [-9.582, -4.658, 12.555], [-3.097, -2.002, 12.524], [-8.292, -7.229, 12.658], [-2.416, -3.32, 13.985], [-6.984, -5.17, 14.03], [-5.657, -1.448, 14.023], [-8.311, -2.585, 14.024], [-5.693, -7.791, 14.036], [-6.324, -3.308, 13.991], [-5.003, -5.919, 14.038], [-10.878, -6.68, 14.059], [-4.346, -4.04, 14.072], [-7.638, -0.708, 14.034], [-8.948, -5.918, 14.079], [-3.708, -0.715, 14.047], [-3.06, -2.011, 15.459], [-8.289, -7.241, 15.485], [-9.591, -4.607, 15.464], [-7.619, -0.697, 16.114], [-5.003, -5.919, 16.116], [-6.307, -3.299, 16.108], [-6.3, -7.978, 17.519], [-7.608, -5.365, 17.518], [-8.906, -2.743, 17.523], [-10.253, -6.479, 17.58], [-3.718, -3.864, 17.583], [-5.015, -1.258, 17.575], [-8.279, -7.231, 17.562], [-9.582, -4.612, 17.542], [-3.043, -2.003, 17.552], [-4.356, -7.238, 17.562], [-5.67, -4.614, 17.553], [-6.964, -1.994, 17.563], [-7.637, -0.701, 19.022], [-5.038, -5.939, 18.989], [-6.344, -3.314, 18.997], [-8.208, -7.213, 19.643], [-9.495, -4.581, 19.61], [-2.961, -1.952, 19.641]]}, "structure_relaxed_in_r2scan": {"lattice_angstrom": [[-7.841, 0.0, 0.0], [-3.921, -7.841, 0.0], [-4.031, -3.001, 34.675]], "species": ["Ti", "Ti", "N", "N", "N", "N", "N", "Ti", "Ti", "N", "Ti", "Ti", "Ti", "Ti", "Ti", "Ti", "Ti", "Ti", "Ge", "Si", "Ge", "Si", "Ge", "Ge", "Ti", "Si", "Si", "Si", "Ge", "Ge", "Ge", "Ge", "Si", "Si", "Si", "Si", "Ge", "Ge", "Ge", "Ge", "Si", "Si", "Si", "Si", "Ge", "Ge", "Ge", "Ge", "Si", "Si", "Si", "Si", "Ge", "Ge", "Ge", "Ge", "Si", "Si", "Si", "Si", "Ge", "Ge", "Ge", "Ge", "Si", "Si", "Si", "Si", "Ge", "Ge", "Ge", "Ge", "Si", "Si", "Si", "Si", "Ge", "Ge", "Ge", "Ge", "Si", "Ge", "Ge", "Si", "Si", "Si", "Ti", "Ti", "Ti", "Ti", "Ti", "Ti", "N", "Ti", "Ti", "Ti", "Ti", "N", "N", "Ti", "Ti", "N", "N", "N", "Ti", "Ti", "Ti", "Ti", "Ti", "Ti", "Ti", "Ti", "Ti", "Ti", "Ti", "Ti", "N", "N", "N", "N", "N", "N", "Ti", "Ti", "Ti", "Ti", "Ti", "Ti"], "cartesian_positions_angstrom": [[-8.116, -1.005, -13.761], [-6.832, -3.639, -13.664], [-4.874, -2.887, -13.644], [-6.167, -0.28, -13.606], [-3.549, -5.515, -13.584], [-8.764, -2.879, -13.569], [-2.23, -0.27, -13.582], [-8.116, -7.369, -13.537], [-5.498, -6.23, -13.565], [-7.469, -5.501, -13.489], [-9.434, -4.749, -13.492], [-2.889, -2.148, -13.489], [-5.606, -1.627, -12.236], [-4.243, -4.156, -12.167], [-10.816, -6.904, -12.126], [-8.46, -2.612, -11.506], [-1.97, -0.266, -11.55], [-7.479, -5.538, -11.351], [-9.85, -4.702, -10.875], [-3.374, -2.247, -10.741], [-8.412, -7.802, -10.757], [-4.99, -5.995, -10.64], [-6.229, -3.469, -10.482], [-7.13, -0.816, -10.023], [-3.869, -4.235, -9.15], [-1.738, -1.971, -9.079], [-8.964, -5.85, -8.943], [-6.35, -5.806, -8.773], [-9.9, -7.838, -7.828], [-9.629, -3.881, -7.554], [-2.044, -0.045, -7.626], [-5.891, -3.643, -7.664], [-3.952, -7.812, -6.281], [-7.942, -7.912, -6.289], [-7.737, -3.883, -6.166], [-3.88, -3.931, -6.244], [-3.921, -5.881, -4.852], [-7.841, -5.881, -4.852], [-7.841, -1.96, -4.852], [-3.921, -1.96, -4.852], [-5.881, -1.96, -3.465], [-1.96, -1.96, -3.465], [-5.881, -5.881, -3.465], [-9.802, -5.881, -3.465], [-9.802, -7.841, -2.079], [-5.881, -7.841, -2.079], [-5.881, -3.921, -2.079], [-1.96, -3.921, -2.079], [-3.921, -3.921, -0.693], [-7.841, -3.921, -0.693], [0.0, 0.0, -0.693], [-3.921, 0.0, -0.693], [-3.921, -1.96, 0.693], [-7.841, -1.96, 0.693], [-3.921, -5.881, 0.693], [-7.841, -5.881, 0.693], [-9.802, -5.881, 2.079], [-5.881, -5.881, 2.079], [-5.881, -1.96, 2.079], [-1.96, -1.96, 2.079], [-1.96, -3.921, 3.465], [-5.881, -3.921, 3.465], [-9.802, -7.841, 3.465], [-5.881, -7.841, 3.465], [-7.841, -7.841, 4.852], [-3.921, -7.841, 4.852], [-3.921, -3.921, 4.852], [-7.841, -3.921, 4.852], [-7.829, -5.838, 6.257], [-3.901, -5.89, 6.314], [-3.945, -1.998, 6.158], [-7.831, -1.962, 6.236], [-2.007, -1.967, 7.527], [-5.85, -2.067, 7.598], [-5.895, -5.847, 7.708], [-9.75, -5.91, 7.741], [-6.516, -7.881, 8.779], [-5.108, -0.162, 8.799], [-2.147, -3.832, 9.009], [-5.967, -3.941, 9.248], [-3.84, -3.659, 10.756], [-8.753, -2.776, 10.923], [-10.381, -6.615, 11.217], [-5.265, -1.094, 11.059], [-6.191, -7.742, 11.132], [-7.223, -5.482, 11.392], [-6.25, -3.26, 11.877], [-4.761, -5.793, 12.016], [-7.754, -0.748, 11.999], [-9.6, -4.627, 12.58], [-3.116, -1.964, 12.561], [-8.314, -7.212, 12.704], [-2.41, -3.294, 14.018], [-6.962, -5.155, 14.048], [-5.666, -1.421, 14.048], [-8.292, -2.57, 14.06], [-5.682, -7.767, 14.063], [-6.325, -3.292, 14.003], [-4.993, -5.893, 14.058], [-10.893, -6.657, 14.097], [-4.35, -4.008, 14.085], [-7.646, -0.69, 14.061], [-8.947, -5.89, 14.101], [-3.705, -0.692, 14.092], [-3.056, -1.993, 15.478], [-8.282, -7.217, 15.509], [-9.589, -4.594, 15.482], [-7.623, -0.681, 16.134], [-4.998, -5.9, 16.132], [-6.303, -3.279, 16.121], [-6.308, -7.956, 17.529], [-7.612, -5.336, 17.528], [-8.917, -2.718, 17.531], [-10.236, -6.471, 17.602], [-3.707, -3.861, 17.606], [-5.006, -1.256, 17.607], [-8.28, -7.216, 17.582], [-9.582, -4.596, 17.56], [-3.047, -1.991, 17.572], [-4.356, -7.219, 17.578], [-5.671, -4.598, 17.571], [-6.968, -1.978, 17.578], [-7.654, -0.693, 19.042], [-5.06, -5.937, 19.01], [-6.357, -3.299, 19.015], [-8.195, -7.187, 19.665], [-9.492, -4.563, 19.636], [-2.95, -1.936, 19.667]]}}, {"contact_face": "(210)", "contact_strains_percent": [-1.2, -6.7], "area_angstrom2": 92.2, "formula": "Ge54N34Si57Ti71", "electron_barrier_eV": 0.73, "hole_barrier_eV": 0.31, "interface_energy_J_per_m2": 1.34, "k_mesh": [4, 4, 1], "largest_force_eV_per_angstrom": 0.053, "relaxation_settled": true, "thickest_mixed_layer_angstrom": 0.9, "contact_atoms": 105, "contact_atoms_over_3.6_angstrom_from_the_semiconductors": 64, "structure_from_the_learned_potential": {"lattice_angstrom": [[3.921, 7.841, 0.0], [-7.841, 7.841, 0.0], [-0.533, 3.431, 38.804]], "species": ["Ti", "Ti", "Ti", "Ti", "Ti", "Ti", "N", "N", "N", "Ti", "Ti", "Ti", "Ti", "Ti", "Ti", "N", "N", "N", "Ti", "Ti", "Ti", "N", "Ti", "N", "Ti", "N", "Ti", "N", "Ti", "Ti", "Ti", "Ti", "Ti", "Ti", "Si", "Ge", "Ge", "Si", "Ge", "Si", "Ge", "Ge", "Ge", "Si", "Si", "Si", "Si", "Si", "Si", "Ge", "Ge", "Ge", "Ge", "Ge", "Ge", "Si", "Si", "Si", "Si", "Si", "Si", "Ge", "Ge", "Ge", "Ge", "Ge", "Ge", "Si", "Si", "Si", "Si", "Si", "Si", "Ge", "Ge", "Ge", "Ge", "Ge", "Ge", "Si", "Si", "Si", "Si", "Si", "Si", "Ge", "Ge", "Ge", "Ge", "Ge", "Ge", "Si", "Si", "Si", "Si", "Si", "Si", "Ge", "Ge", "Ge", "Ge", "Ge", "Ge", "Si", "Si", "Si", "Si", "Si", "Si", "Ge", "Ge", "Ge", "Ge", "Ge", "Ge", "Si", "Si", "Si", "Si", "Si", "Si", "Ge", "Ge", "Ge", "Ge", "Ge", "Ge", "Si", "Si", "Si", "Si", "Si", "Si", "Ge", "Ge", "Ge", "Ge", "Si", "Si", "Ge", "Ge", "Si", "Si", "Si", "Ti", "Ti", "Ti", "Ti", "Ti", "Ti", "Ti", "N", "Ti", "N", "Ti", "N", "Ti", "Ti", "Si", "N", "N", "N", "Ti", "Ti", "Ti", "Ti", "Ti", "Ti", "N", "N", "N", "Ti", "Ti", "Ti", "Ti", "Ti", "Ti", "N", "N", "N", "Ti", "Ti", "Ti", "Ti", "Ti", "Ti", "N", "N", "N", "Ti", "Ti", "Ti", "Ti", "Ti", "Ti", "N", "N", "N", "Ti", "Ti", "Ti", "Ti", "Ti", "Ti", "N", "N", "N", "Ti", "Ti", "Ti", "Ti", "Ti", "Ti", "N", "N", "N"], "cartesian_positions_angstrom": [[0.259, 7.409, -15.269], [-1.044, 4.769, -15.243], [-2.347, 2.151, -15.251], [-3.621, 11.363, -15.214], [-6.201, 6.142, -15.202], [-4.906, 8.757, -15.212], [0.823, 5.424, -15.079], [-0.457, 2.791, -15.134], [2.154, 8.018, -15.071], [-1.198, 9.936, -14.955], [-3.796, 4.698, -14.917], [-2.482, 7.309, -14.898], [1.439, 3.428, -14.93], [0.145, 0.8, -14.952], [2.724, 6.032, -14.848], [-3.414, 12.913, -13.896], [-4.826, 10.368, -13.841], [-6.109, 7.731, -13.864], [0.596, 5.554, -12.984], [-0.61, 2.854, -13.074], [1.989, 8.13, -12.974], [-1.297, 10.076, -12.898], [-3.202, 9.449, -12.908], [-3.942, 4.824, -12.847], [-1.88, 12.012, -12.885], [-2.606, 7.481, -12.812], [-4.506, 6.853, -12.84], [2.401, 6.198, -12.761], [-0.772, 8.15, -12.606], [-3.506, 14.582, -12.645], [-4.793, 12.05, -12.579], [0.563, 10.758, -12.599], [-6.075, 9.332, -12.638], [-2.211, 5.584, -12.241], [0.94, 3.502, -11.104], [-0.231, 0.969, -10.835], [-3.27, 10.997, -10.672], [-1.372, 3.618, -10.788], [0.026, 6.578, -10.474], [-4.387, 8.716, -10.702], [0.152, 9.247, -10.348], [-3.838, 13.587, -10.283], [-4.044, 6.368, -10.237], [-6.07, 9.696, -9.379], [-1.93, 5.882, -9.177], [-1.815, 9.905, -9.081], [1.924, 5.888, -9.065], [-1.846, 1.838, -9.057], [-5.883, 5.858, -8.83], [1.955, 3.837, -7.769], [-1.939, 3.906, -7.677], [-2.025, 7.874, -7.706], [-1.856, 11.728, -7.521], [1.981, 7.778, -7.555], [-5.987, 7.908, -7.627], [-0.018, -0.001, -6.187], [0.035, 3.907, -6.29], [-0.052, 7.852, -6.272], [-3.838, 3.922, -6.193], [-3.967, 7.865, -6.284], [-3.931, 11.743, -6.285], [0.0, 1.96, -4.852], [0.0, 5.881, -4.852], [0.0, 9.802, -4.852], [-3.921, 5.881, -4.852], [-3.921, 9.802, -4.852], [-3.921, 13.722, -4.852], [-1.96, 13.722, -3.465], [-5.881, 9.802, -3.465], [1.96, 5.881, -3.465], [1.96, 9.802, -3.465], [-1.96, 5.881, -3.465], [-1.96, 9.802, -3.465], [-5.881, 7.841, -2.079], [1.96, 3.921, -2.079], [1.96, 7.841, -2.079], [-1.96, 3.921, -2.079], [-1.96, 7.841, -2.079], [-1.96, 11.762, -2.079], [-3.921, 3.921, -0.693], [-3.921, 7.841, -0.693], [-3.921, 11.762, -0.693], [0.0, 0.0, -0.693], [0.0, 3.921, -0.693], [0.0, 7.841, -0.693], [-3.921, 5.881, 0.693], [-3.921, 9.802, 0.693], [-3.921, 13.722, 0.693], [0.0, 1.96, 0.693], [0.0, 5.881, 0.693], [0.0, 9.802, 0.693], [1.96, 9.802, 2.079], [-1.96, 5.881, 2.079], [-1.96, 9.802, 2.079], [-5.881, 5.881, 2.079], [-5.881, 9.802, 2.079], [1.96, 5.881, 2.079], [-1.96, 3.921, 3.465], [-1.96, 7.841, 3.465], [-1.96, 11.762, 3.465], [-5.881, 7.841, 3.465], [1.96, 3.921, 3.465], [1.96, 7.841, 3.465], [0.0, 0.0, 4.852], [0.0, 3.921, 4.852], [0.0, 7.841, 4.852], [-3.921, 3.921, 4.852], [-3.921, 7.841, 4.852], [-3.921, 11.762, 4.852], [-0.019, 1.954, 6.266], [-0.008, 5.892, 6.234], [0.035, 9.802, 6.241], [-3.909, 5.88, 6.242], [-3.929, 9.792, 6.248], [-3.936, 13.724, 6.229], [-5.89, 5.892, 7.596], [-1.933, 9.765, 7.591], [1.943, 5.878, 7.623], [-1.949, 5.866, 7.653], [-5.899, 9.766, 7.658], [-1.964, 1.997, 7.714], [-1.982, 11.746, 8.897], [1.862, 3.915, 8.992], [-1.933, 7.831, 9.027], [2.01, 7.816, 9.052], [-5.856, 7.789, 9.079], [-1.89, 3.985, 9.148], [-3.964, 11.802, 10.236], [-4.024, 4.105, 10.358], [0.04, 7.71, 10.416], [-3.86, 7.982, 10.44], [-3.886, 15.66, 10.489], [0.081, 3.934, 10.739], [-0.013, 9.84, 11.386], [-4.234, 9.973, 11.745], [-3.87, 13.629, 11.765], [0.116, 1.84, 12.052], [-3.353, 6.816, 12.407], [1.572, 5.036, 12.429], [-1.415, 5.06, 12.463], [-5.173, 5.069, 12.336], [-2.003, 10.336, 12.593], [0.212, 7.076, 12.731], [1.767, 9.822, 12.98], [-5.842, 10.575, 14.133], [-0.462, 9.344, 14.311], [-7.161, 7.987, 14.345], [-4.515, 13.175, 14.391], [-1.814, 6.784, 14.412], [-2.939, 4.104, 14.413], [-3.411, 9.289, 14.521], [-5.331, 8.631, 14.571], [-4.708, 6.652, 14.612], [-4.003, 11.277, 14.609], [-2.06, 11.886, 14.667], [-2.694, 13.903, 14.641], [0.426, 5.213, 14.726], [1.829, 7.907, 14.774], [-0.66, 2.685, 15.043], [-0.411, 10.96, 15.58], [-1.778, 8.399, 15.6], [-3.069, 5.754, 15.625], [-0.187, 7.411, 16.673], [-5.392, 8.766, 16.654], [1.136, 10.034, 16.698], [-4.088, 11.362, 16.675], [-1.501, 4.789, 16.721], [-2.776, 13.991, 16.699], [0.392, 5.416, 16.837], [1.71, 8.044, 16.852], [-0.878, 2.803, 16.959], [-1.654, 9.949, 16.942], [-2.98, 7.35, 16.955], [-4.257, 4.707, 16.954], [-0.311, 0.815, 17.0], [2.274, 6.053, 17.002], [1.006, 3.445, 17.006], [-3.972, 12.96, 17.993], [-6.571, 7.741, 17.997], [-5.272, 10.343, 17.989], [-2.374, 12.029, 18.962], [-4.988, 6.8, 18.963], [-3.68, 9.417, 18.958], [1.57, 8.153, 18.973], [-1.036, 2.919, 19.025], [0.264, 5.537, 18.972], [-1.794, 10.056, 19.104], [-4.409, 4.824, 19.106], [-3.105, 7.441, 19.107], [-3.861, 14.56, 19.307], [-6.464, 9.326, 19.312], [-5.166, 11.941, 19.305], [-1.22, 8.079, 19.261], [0.092, 10.688, 19.272], [-2.527, 5.464, 19.278], [0.36, 7.136, 20.274], [1.666, 9.741, 20.299], [-0.945, 4.524, 20.291], [1.945, 6.197, 21.283], [-0.662, 0.973, 21.294], [0.648, 3.585, 21.286], [-1.947, 10.168, 21.251], [-4.555, 4.95, 21.247], [-3.248, 7.567, 21.251], [-5.31, 12.066, 21.451], [-4.012, 14.684, 21.444], [-6.618, 9.453, 21.453], [0.457, 8.722, 21.596], [-2.15, 3.497, 21.601], [-0.845, 6.118, 21.582], [-4.729, 10.091, 21.598], [-3.428, 12.708, 21.588], [-6.045, 7.48, 21.593], [-3.142, 9.158, 22.58], [-1.848, 11.766, 22.551], [-4.45, 6.55, 22.557]]}, "structure_relaxed_in_r2scan": {"lattice_angstrom": [[3.921, 7.841, 0.0], [-7.841, 7.841, 0.0], [-0.684, 3.471, 38.737]], "species": ["Ti", "Ti", "Ti", "Ti", "Ti", "Ti", "N", "N", "N", "Ti", "Ti", "Ti", "Ti", "Ti", "Ti", "N", "N", "N", "Ti", "Ti", "Ti", "N", "Ti", "N", "Ti", "N", "Ti", "N", "Ti", "Ti", "Ti", "Ti", "Ti", "Ti", "Si", "Ge", "Ge", "Si", "Ge", "Si", "Ge", "Ge", "Ge", "Si", "Si", "Si", "Si", "Si", "Si", "Ge", "Ge", "Ge", "Ge", "Ge", "Ge", "Si", "Si", "Si", "Si", "Si", "Si", "Ge", "Ge", "Ge", "Ge", "Ge", "Ge", "Si", "Si", "Si", "Si", "Si", "Si", "Ge", "Ge", "Ge", "Ge", "Ge", "Ge", "Si", "Si", "Si", "Si", "Si", "Si", "Ge", "Ge", "Ge", "Ge", "Ge", "Ge", "Si", "Si", "Si", "Si", "Si", "Si", "Ge", "Ge", "Ge", "Ge", "Ge", "Ge", "Si", "Si", "Si", "Si", "Si", "Si", "Ge", "Ge", "Ge", "Ge", "Ge", "Ge", "Si", "Si", "Si", "Si", "Si", "Si", "Ge", "Ge", "Ge", "Ge", "Ge", "Ge", "Si", "Si", "Si", "Si", "Si", "Si", "Ge", "Ge", "Ge", "Ge", "Si", "Si", "Ge", "Ge", "Si", "Si", "Si", "Ti", "Ti", "Ti", "Ti", "Ti", "Ti", "Ti", "N", "Ti", "N", "Ti", "N", "Ti", "Ti", "Si", "N", "N", "N", "Ti", "Ti", "Ti", "Ti", "Ti", "Ti", "N", "N", "N", "Ti", "Ti", "Ti", "Ti", "Ti", "Ti", "N", "N", "N", "Ti", "Ti", "Ti", "Ti", "Ti", "Ti", "N", "N", "N", "Ti", "Ti", "Ti", "Ti", "Ti", "Ti", "N", "N", "N", "Ti", "Ti", "Ti", "Ti", "Ti", "Ti", "N", "N", "N", "Ti", "Ti", "Ti", "Ti", "Ti", "Ti", "N", "N", "N"], "cartesian_positions_angstrom": [[0.326, 7.404, -15.331], [-0.972, 4.772, -15.345], [-2.294, 2.144, -15.305], [-3.676, 11.405, -15.21], [-6.263, 6.174, -15.186], [-4.947, 8.78, -15.18], [0.882, 5.426, -15.096], [-0.426, 2.799, -15.144], [2.203, 8.022, -15.069], [-1.12, 9.91, -14.92], [-3.704, 4.665, -14.873], [-2.398, 7.279, -14.848], [1.44, 3.43, -14.877], [0.155, 0.839, -14.884], [2.736, 6.057, -14.813], [-3.444, 12.928, -13.856], [-4.832, 10.38, -13.798], [-6.119, 7.743, -13.801], [0.579, 5.62, -13.041], [-0.683, 2.943, -13.114], [1.983, 8.168, -12.994], [-1.306, 10.065, -12.846], [-3.2, 9.436, -12.971], [-3.958, 4.834, -12.782], [-1.891, 12.026, -12.953], [-2.599, 7.478, -12.753], [-4.488, 6.838, -12.857], [2.381, 6.226, -12.755], [-0.772, 8.164, -12.564], [-3.517, 14.593, -12.587], [-4.824, 12.071, -12.544], [0.525, 10.769, -12.526], [-6.078, 9.366, -12.588], [-2.215, 5.576, -12.18], [0.884, 3.616, -11.12], [-0.276, 1.062, -10.861], [-3.191, 10.984, -10.696], [-1.416, 3.506, -10.742], [0.013, 6.584, -10.494], [-4.37, 8.769, -10.675], [0.189, 9.166, -10.318], [-3.896, 13.451, -10.254], [-4.036, 6.442, -10.213], [-6.106, 9.72, -9.369], [-1.938, 5.837, -9.167], [-1.758, 9.91, -9.077], [1.89, 5.88, -9.056], [-1.847, 1.835, -8.991], [-5.898, 5.847, -8.86], [1.948, 3.832, -7.763], [-1.938, 3.902, -7.626], [-2.03, 7.869, -7.711], [-1.853, 11.735, -7.515], [1.974, 7.753, -7.53], [-6.003, 7.903, -7.655], [-0.014, -0.006, -6.179], [0.042, 3.906, -6.266], [-0.057, 7.856, -6.26], [-3.849, 3.922, -6.174], [-3.983, 7.859, -6.287], [-3.928, 11.748, -6.278], [0.0, 1.96, -4.852], [0.0, 5.881, -4.852], [0.0, 9.802, -4.852], [-3.921, 5.881, -4.852], [-3.921, 9.802, -4.852], [-3.921, 13.722, -4.852], [-1.96, 13.722, -3.465], [-5.881, 9.802, -3.465], [1.96, 5.881, -3.465], [1.96, 9.802, -3.465], [-1.96, 5.881, -3.465], [-1.96, 9.802, -3.465], [-5.881, 7.841, -2.079], [1.96, 3.921, -2.079], [1.96, 7.841, -2.079], [-1.96, 3.921, -2.079], [-1.96, 7.841, -2.079], [-1.96, 11.762, -2.079], [-3.921, 3.921, -0.693], [-3.921, 7.841, -0.693], [-3.921, 11.762, -0.693], [0.0, 0.0, -0.693], [0.0, 3.921, -0.693], [0.0, 7.841, -0.693], [-3.921, 5.881, 0.693], [-3.921, 9.802, 0.693], [-3.921, 13.722, 0.693], [0.0, 1.96, 0.693], [0.0, 5.881, 0.693], [0.0, 9.802, 0.693], [1.96, 9.802, 2.079], [-1.96, 5.881, 2.079], [-1.96, 9.802, 2.079], [-5.881, 5.881, 2.079], [-5.881, 9.802, 2.079], [1.96, 5.881, 2.079], [-1.96, 3.921, 3.465], [-1.96, 7.841, 3.465], [-1.96, 11.762, 3.465], [-5.881, 7.841, 3.465], [1.96, 3.921, 3.465], [1.96, 7.841, 3.465], [0.0, 0.0, 4.852], [0.0, 3.921, 4.852], [0.0, 7.841, 4.852], [-3.921, 3.921, 4.852], [-3.921, 7.841, 4.852], [-3.921, 11.762, 4.852], [-0.005, 1.955, 6.265], [0.001, 5.893, 6.232], [0.036, 9.802, 6.237], [-3.902, 5.879, 6.237], [-3.91, 9.793, 6.247], [-3.922, 13.726, 6.226], [-5.878, 5.886, 7.592], [-1.918, 9.775, 7.603], [1.96, 5.885, 7.612], [-1.941, 5.879, 7.64], [-5.871, 9.77, 7.645], [-1.964, 2.003, 7.693], [-1.972, 11.756, 8.919], [1.892, 3.919, 8.985], [-1.911, 7.831, 9.033], [2.025, 7.828, 9.023], [-5.821, 7.793, 9.051], [-1.888, 3.996, 9.128], [-3.946, 11.802, 10.267], [-4.01, 4.156, 10.381], [0.075, 7.778, 10.407], [-3.84, 7.996, 10.444], [-3.858, 15.683, 10.422], [0.079, 3.917, 10.674], [0.032, 9.897, 11.414], [-4.215, 9.971, 11.79], [-3.833, 13.686, 11.721], [0.179, 1.834, 11.985], [-3.347, 6.875, 12.442], [1.595, 5.056, 12.416], [-1.181, 4.908, 12.578], [-5.199, 5.152, 12.334], [-1.972, 10.37, 12.609], [0.195, 7.079, 12.694], [1.844, 9.773, 12.997], [-5.815, 10.548, 14.146], [-0.444, 9.3, 14.297], [-7.117, 7.99, 14.263], [-4.48, 13.172, 14.366], [-1.781, 6.746, 14.381], [-2.973, 4.081, 14.332], [-3.385, 9.276, 14.556], [-5.298, 8.614, 14.538], [-4.693, 6.638, 14.663], [-3.98, 11.281, 14.553], [-2.038, 11.874, 14.714], [-2.681, 13.92, 14.593], [0.554, 5.182, 14.771], [1.879, 7.812, 14.764], [-0.589, 2.665, 15.03], [-0.392, 10.924, 15.55], [-1.747, 8.363, 15.578], [-3.042, 5.711, 15.583], [-0.164, 7.37, 16.62], [-5.429, 8.772, 16.634], [1.155, 9.982, 16.608], [-4.138, 11.362, 16.638], [-1.476, 4.757, 16.634], [-2.822, 13.998, 16.65], [0.382, 5.388, 16.845], [1.702, 8.025, 16.834], [-0.892, 2.768, 16.915], [-1.597, 9.904, 16.921], [-2.921, 7.294, 16.921], [-4.208, 4.66, 16.93], [-0.335, 0.803, 17.042], [2.246, 6.04, 17.068], [0.977, 3.427, 17.095], [-3.986, 12.952, 17.956], [-6.589, 7.731, 17.964], [-5.278, 10.331, 17.97], [-2.382, 12.016, 18.848], [-4.998, 6.783, 18.855], [-3.687, 9.403, 18.868], [1.465, 8.176, 18.932], [-1.146, 2.952, 18.968], [0.167, 5.56, 18.938], [-1.833, 10.053, 19.066], [-4.444, 4.819, 19.067], [-3.146, 7.444, 19.063], [-3.818, 14.521, 19.301], [-6.426, 9.287, 19.31], [-5.111, 11.907, 19.306], [-1.29, 8.09, 19.317], [0.021, 10.699, 19.309], [-2.595, 5.483, 19.303], [0.309, 7.146, 20.245], [1.614, 9.754, 20.259], [-1.004, 4.53, 20.247], [1.898, 6.197, 21.184], [-0.706, 0.976, 21.169], [0.6, 3.586, 21.18], [-2.111, 10.227, 21.19], [-4.711, 5.0, 21.186], [-3.427, 7.621, 21.186], [-5.389, 12.079, 21.426], [-4.092, 14.7, 21.41], [-6.697, 9.474, 21.427], [0.452, 8.722, 21.557], [-2.16, 3.499, 21.562], [-0.866, 6.109, 21.533], [-4.841, 10.118, 21.646], [-3.54, 12.741, 21.629], [-6.158, 7.512, 21.638], [-3.25, 9.19, 22.549], [-1.957, 11.794, 22.521], [-4.556, 6.575, 22.53]]}}], "notes_on_the_results": {"notes": ["in 1 of its 2 cells the two crystals have mixed, so the interface isn't abrupt: the barrier there is that of the mixed layer found, and not of the contact's own crystal and face, and the interface energy includes the heat of that reaction, as far as this thin cell and short search let it go", "the search could add or remove atoms at the chemical potentials given, as if from a reservoir, and the interface energy includes what that gained; had the two crystals been their only source, with pure elements left over, the same cells would give 1.80 J/m², or less if those elements reacted in turn"]}, "run_times": ["structure search with the learned potential PET-MAD, 2 runs (128 to 216 atoms): 928 to 1,009 s each on 16 vCPUs (AMD EPYC).", "r²SCAN relaxation in our DFT code, 2 runs (128 to 216 atoms): 111 to 1,130 s each on 16 vCPUs (AMD EPYC, Intel Xeon).", "r²SCAN single point in our DFT code (128 atoms): 343 s on 16 vCPUs (AMD EPYC).", "r²SCAN single point in our DFT code (216 atoms): 193 s on 60 vCPUs (AMD EPYC)."]}